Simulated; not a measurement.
{"material": "YC₂ on CdS(10-10)", "family": "metallic compounds on III–V and II–VI semiconductors", "design": {"semiconductor": "CdS", "face": "(10-10)", "contact": "YC2"}, "name": "YC₂ on CdS(10-10)", "semiconductor": "CdS", "semiconductor_face": "(10-10)", "contact": "YC2", "contact_structure": "relaxed from COD 1532420", "contact_space_group": "I4/mmm", "spin": "none, so any magnetic order is left out", "terminating_element": null, "segregated_element": null, "method": "Periodic cells of alternating semiconductor and contact, each with two interfaces and its own orientation of the contact, which takes the strain. The learned potential PET-MAD chose each cell's endings and arrangement. Our DFT code then relaxed all but the semiconductor's middle in r²SCAN (PAW, 480 eV). A barrier joins r²SCAN's Fermi level to the bulk's HSE06 band edges through the electrostatic potential in that middle, with spin–orbit coupling in the valence edge. It and the interface energy are means of the cell's two interfaces. The interface energy is against the bulk semiconductor and the strained contact, whose strain energy is the learned potential's, at the chemical potentials given, which are in the middle of any range that is left free, and against the pure element for any added atoms. That with no reservoir has each cell at the potentials that favour it least, of those that the two crystals allow. A relaxation has settled once its forces are under 0.12 eV/Å and the next step promises under 0.03 eV, or once they are under 0.35 eV/Å and two steps have gained under 0.03 eV.", "check_against_measurements": {"summary": "This method failed its comparison with measurements on such contacts. Against 47 published barriers of cleanly laid contacts on III–V crystals, nearly all pure metals and two on an antimony-covered face, it was 0.30 eV off (root mean square), and 0.19 eV too low on average. The difference between two contacts on one crystal was 0.22 eV off, which is worse than the 0.17 eV of predicting none, though the difference between two semiconductors under one metal did beat that. These compounds, the ordered alloys and interface energies are unchecked. So these values are this method's, and aren't known to be a real contact's.", "properties": {}}, "notes": ["every interface is clean and at 0 K; the search lets the outer 3 to 4 Å of each crystal mix, which for a reactive metal can take up most or all of the contact, as that may be only 11 Å thick", "the search is short and can miss the lowest arrangement, and the barriers have no image lowering or band bending", "the k-mesh is shifted to leave out the zone's centre, so states at a band's very edge aren't sampled; a negative barrier means that the Fermi level lies in the band, and its size is rough", "VASP supplied the band edges' small steps from the k-mesh to the true extrema, and the spin–orbit shift", "the comparison with measurements above has no II–VI crystal; in a separate one, electron barriers on ZnS, ZnTe and CdTe were nearly 0.4 eV too low"], "caution": "Some of these results are doubtful; see the notes after them.", "electron_barrier_eV": 0.13, "hole_barrier_eV": 2.03, "hse06_band_gap_eV": 2.16, "interface_energy_J_per_m2": -1.22, "interface_energy_with_no_reservoir_J_per_m2": -0.52, "values_are": "means over the cells", "cells_without_a_result": 0, "barrier_standard_error_eV": 0.14, "barrier_standard_error_is": "from the 0.14 eV by which such a contact's cells usually scatter", "chemical_potentials_against_the_elements_eV": {"Cd": -0.81, "S": -0.81, "Y": -0.67, "C": -0.34}, "cells": [{"contact_face": "(101)", "contact_strains_percent": [-0.6, -4.4], "area_angstrom2": 113.1, "formula": "C72Cd53S56Y47", "electron_barrier_eV": 0.13, "hole_barrier_eV": 2.03, "interface_energy_J_per_m2": -1.22, "rough_electron_barriers_at_the_semiconductors_upper_and_lower_faces_from_the_field_in_its_middle_eV": [0.05, 0.22], "depth_of_the_deepest_atom_whose_bonding_differs_from_the_bulks_angstrom": 5.0, "k_mesh": [4, 4, 1], "largest_force_eV_per_angstrom": 0.073, "relaxation_settled": true, "thickest_mixed_layer_angstrom": 2.8, "contact_atoms": 119, "contact_atoms_over_3.6_angstrom_from_the_semiconductors": 81, "structure_from_the_learned_potential": {"lattice_angstrom": [[8.341, 6.778, 0.0], [-8.341, 6.778, 0.0], [-0.988, -0.105, 40.392]], "species": ["Y", "Y", "Y", "Y", "Y", "Y", "Y", "Y", "Y", "C", "C", "C", "C", "C", "C", "C", "C", "C", "C", "C", "C", "C", "C", "C", "C", "C", "C", "Y", "Y", "Y", "Y", "Y", "Y", "Y", "Y", "Y", "S", "S", "S", "S", "S", "S", "S", "S", "Cd", "Cd", "Y", "Cd", "Cd", "Cd", "Cd", "Cd", "S", "S", "Cd", "S", "Cd", "S", "Cd", "S", "Cd", "Cd", "S", "Cd", "S", "Cd", "S", "Cd", "S", "Cd", "S", "Cd", "S", "Cd", "S", "Cd", "S", "Cd", "S", "Cd", "S", "Cd", "S", "Cd", "S", "Cd", "S", "Cd", "S", "Cd", "S", "Cd", "S", "Cd", "S", "Cd", "S", "Cd", "S", "Cd", "S", "Cd", "S", "Cd", "S", "Cd", "S", "Cd", "S", "Cd", "S", "Cd", "S", "Cd", "S", "Cd", "S", "Cd", "S", "Cd", "S", "Cd", "S", "Cd", "S", "Cd", "Cd", "S", "S", "S", "S", "Cd", "Cd", "Y", "Cd", "Cd", "Cd", "Cd", "Cd", "Cd", "S", "S", "S", "S", "S", "S", "S", "Y", "Y", "Y", "Y", "Y", "Y", "Y", "Y", "Y", "C", "C", "C", "C", "C", "C", "C", "C", "C", "C", "C", "C", "C", "C", "C", "C", "C", "C", "Y", "Y", "Y", "Y", "Y", "Y", "Y", "Y", "Y", "C", "C", "C", "C", "C", "C", "C", "C", "C", "C", "C", "C", "C", "C", "C", "C", "C", "C", "Y", "Y", "Y", "Y", "Y", "Y", "Y", "Y", "Y", "C", "C", "C", "C", "C", "C", "C", "C", "C", "C", "C", "C", "C", "C", "C", "C", "C", "C"], "cartesian_positions_angstrom": [[-5.167, 6.506, -17.063], [5.011, 5.761, -17.067], [-0.526, 1.225, -17.047], [0.4, 11.02, -17.051], [-2.372, 8.755, -17.044], [2.266, 3.481, -17.038], [1.311, 7.27, -17.032], [-1.455, 5.007, -17.02], [4.078, 9.524, -17.018], [-1.951, 10.992, -15.81], [2.682, 5.708, -15.795], [5.481, 7.98, -15.79], [-7.454, 6.445, -15.777], [-4.671, 8.675, -15.767], [-0.989, 7.206, -15.751], [-0.064, 3.44, -15.761], [1.768, 9.492, -15.752], [-3.799, 4.972, -15.739], [-1.217, 10.204, -15.085], [6.205, 7.165, -15.076], [3.41, 4.905, -15.068], [0.693, 2.651, -15.058], [2.494, 8.684, -15.028], [-3.961, 7.887, -15.015], [-6.742, 5.67, -15.016], [-3.068, 4.192, -15.01], [-0.272, 6.413, -15.003], [3.887, 7.119, -13.921], [0.143, 8.7, -13.875], [-0.758, 12.411, -13.858], [-3.558, 10.167, -13.841], [-1.677, 2.605, -13.838], [1.114, 4.853, -13.815], [-6.282, 7.902, -13.805], [-2.557, 6.368, -13.744], [2.935, 10.89, -13.734], [-0.121, 0.898, -12.373], [4.428, 9.119, -12.216], [-1.956, 8.522, -12.191], [2.681, 3.171, -12.174], [5.482, 5.375, -12.132], [-0.972, 4.62, -12.063], [0.749, 10.684, -12.037], [-4.526, 5.91, -11.917], [1.704, 6.994, -11.482], [-1.529, 10.593, -10.552], [-2.868, 4.027, -10.361], [4.276, 6.917, -10.293], [-3.358, 7.578, -10.2], [0.306, 0.904, -9.934], [1.558, 9.26, -9.776], [2.646, 2.476, -9.714], [6.227, 8.308, -9.487], [-1.98, 11.027, -8.065], [2.122, 6.829, -8.19], [2.18, 11.048, -8.007], [-6.213, 6.881, -7.978], [2.094, 4.251, -7.947], [-2.128, 7.033, -7.817], [-2.112, 4.45, -7.799], [6.255, 6.764, -7.437], [-0.012, 3.459, -6.653], [0.071, 0.886, -6.524], [-4.148, 3.398, -6.61], [4.038, 7.614, -6.584], [4.181, 3.477, -6.645], [-4.259, 7.7, -6.54], [0.093, 10.208, -6.638], [0.075, 7.63, -6.704], [4.17, 6.781, -4.214], [4.17, 4.226, -4.214], [0.0, 6.781, -4.214], [0.0, 4.226, -4.214], [0.0, 0.003, -4.214], [0.0, 11.004, -4.214], [-4.17, 6.781, -4.214], [-4.17, 4.226, -4.214], [2.085, 3.392, -3.01], [-6.256, 7.615, -3.01], [-2.085, 3.392, -3.01], [6.256, 7.615, -3.01], [-2.085, 10.169, -3.01], [-2.085, 7.615, -3.01], [2.085, 10.169, -3.01], [2.085, 7.615, -3.01], [6.256, 6.781, -0.602], [-2.085, 11.004, -0.602], [2.085, 6.781, -0.602], [2.085, 4.226, -0.602], [-6.256, 6.781, -0.602], [2.085, 11.004, -0.602], [-2.085, 6.781, -0.602], [-2.085, 4.226, -0.602], [4.17, 3.392, 0.602], [-4.17, 7.615, 0.602], [0.0, 3.392, 0.602], [0.0, 0.837, 0.602], [0.0, 10.169, 0.602], [0.0, 7.615, 0.602], [-4.17, 3.392, 0.602], [4.17, 7.615, 0.602], [0.0, 0.003, 3.01], [0.0, 11.004, 3.01], [4.17, 6.781, 3.01], [4.17, 4.226, 3.01], [-4.17, 6.781, 3.01], [-4.17, 4.226, 3.01], [0.0, 6.781, 3.01], [0.0, 4.226, 3.01], [-2.085, 10.169, 4.214], [-2.085, 7.615, 4.214], [2.085, 3.392, 4.214], [-6.256, 7.615, 4.214], [2.085, 10.169, 4.214], [2.085, 7.615, 4.214], [-2.085, 3.392, 4.214], [6.256, 7.615, 4.214], [-6.197, 6.681, 6.641], [2.074, 10.885, 6.654], [6.201, 6.734, 6.658], [-2.132, 10.942, 6.588], [-2.203, 6.882, 6.435], [-2.215, 4.227, 6.764], [2.002, 6.644, 6.618], [2.196, 4.084, 6.629], [0.024, 3.414, 7.755], [-0.102, 9.955, 7.714], [4.075, 7.481, 7.899], [0.088, 0.8, 7.949], [-0.192, 7.279, 7.928], [-4.073, 7.439, 8.09], [4.258, 3.373, 8.198], [-4.348, 3.323, 8.283], [-2.187, 5.751, 9.184], [0.46, 4.334, 10.219], [4.24, 5.703, 9.783], [0.014, 10.218, 10.341], [0.815, 0.738, 10.328], [-4.414, 3.786, 11.053], [-2.787, 10.12, 10.956], [-1.557, 6.259, 11.745], [-5.3, 7.854, 11.785], [-0.544, 2.464, 11.923], [4.994, 7.066, 11.864], [2.23, 4.828, 11.897], [0.329, 12.314, 11.923], [1.377, 8.656, 11.901], [-3.722, 6.082, 13.443], [2.824, 6.879, 13.483], [0.069, 4.532, 13.568], [6.484, 5.332, 13.529], [-0.845, 8.298, 13.462], [-2.673, 2.225, 13.574], [3.645, 3.04, 13.542], [0.979, 0.78, 13.628], [1.879, 10.598, 13.639], [-2.326, 4.544, 14.696], [-3.217, 8.277, 14.656], [-0.497, 10.52, 14.709], [0.488, 6.784, 14.725], [4.168, 5.278, 14.752], [-1.368, 0.701, 14.794], [1.405, 3.022, 14.809], [3.296, 9.062, 14.782], [-5.951, 6.032, 14.794], [-2.49, 7.499, 15.409], [-1.614, 3.763, 15.458], [0.248, 9.749, 15.459], [1.208, 6.008, 15.481], [4.879, 4.48, 15.484], [4.016, 8.248, 15.494], [-5.229, 5.231, 15.522], [-0.632, -0.094, 15.519], [2.151, 2.224, 15.525], [-2.044, 9.694, 16.714], [-4.793, 7.447, 16.732], [1.657, 8.218, 16.726], [-1.129, 5.956, 16.73], [-0.216, 2.186, 16.737], [5.377, 6.688, 16.763], [-3.878, 3.672, 16.767], [0.747, 11.939, 16.76], [2.571, 4.439, 16.767], [2.136, 10.385, 18.068], [6.749, 5.115, 18.057], [-2.499, 2.115, 18.076], [-3.414, 5.894, 18.064], [1.194, 0.62, 18.052], [0.255, 4.385, 18.058], [-0.66, 8.139, 18.047], [3.984, 2.881, 18.065], [3.04, 6.655, 18.063], [2.873, 9.6, 18.774], [-0.848, 11.105, 18.753], [-1.771, 1.315, 18.773], [-2.695, 5.094, 18.772], [-6.405, 6.604, 18.742], [0.991, 3.595, 18.761], [0.073, 7.354, 18.758], [-3.621, 8.859, 18.757], [3.772, 5.863, 18.766], [-0.389, -0.239, 20.047], [4.246, 8.053, 20.069], [-5.023, 5.042, 20.044], [2.387, 2.028, 20.042], [-1.32, 3.532, 20.059], [-2.24, 7.299, 20.055], [5.166, 4.292, 20.043], [1.454, 5.798, 20.06], [0.534, 9.56, 20.044], [1.006, 11.76, 21.326], [5.634, 6.488, 21.343], [-3.638, 3.486, 21.356], [-4.557, 7.238, 21.331], [0.071, 1.972, 21.338], [-0.853, 5.734, 21.355], [-1.785, 9.513, 21.331], [2.853, 4.227, 21.336], [1.911, 8.013, 21.342], [1.734, 10.972, 22.041], [6.375, 5.697, 22.039], [-2.902, 2.693, 22.056], [-3.827, 6.45, 22.045], [0.809, 1.178, 22.034], [-0.121, 4.935, 22.053], [-1.054, 8.719, 22.036], [3.586, 3.427, 22.032], [2.647, 7.218, 22.04]]}, "structure_relaxed_in_r2scan": {"lattice_angstrom": [[8.341, 6.778, 0.0], [-8.341, 6.778, 0.0], [-0.974, -0.015, 40.356]], "species": ["Y", "Y", "Y", "Y", "Y", "Y", "Y", "Y", "Y", "C", "C", "C", "C", "C", "C", "C", "C", "C", "C", "C", "C", "C", "C", "C", "C", "C", "C", "Y", "Y", "Y", "Y", "Y", "Y", "Y", "Y", "Y", "S", "S", "S", "S", "S", "S", "S", "S", "Cd", "Cd", "Y", "Cd", "Cd", "Cd", "Cd", "Cd", "S", "S", "Cd", "S", "Cd", "S", "Cd", "S", "Cd", "Cd", "S", "Cd", "S", "Cd", "S", "Cd", "S", "Cd", "S", "Cd", "S", "Cd", "S", "Cd", "S", "Cd", "S", "Cd", "S", "Cd", "S", "Cd", "S", "Cd", "S", "Cd", "S", "Cd", "S", "Cd", "S", "Cd", "S", "Cd", "S", "Cd", "S", "Cd", "S", "Cd", "S", "Cd", "S", "Cd", "S", "Cd", "S", "Cd", "S", "Cd", "S", "Cd", "S", "Cd", "S", "Cd", "S", "Cd", "S", "Cd", "S", "Cd", "S", "Cd", "Cd", "S", "S", "S", "S", "Cd", "Cd", "Y", "Cd", "Cd", "Cd", "Cd", "Cd", "Cd", "S", "S", "S", "S", "S", "S", "S", "Y", "Y", "Y", "Y", "Y", "Y", "Y", "Y", "Y", "C", "C", "C", "C", "C", "C", "C", "C", "C", "C", "C", "C", "C", "C", "C", "C", "C", "C", "Y", "Y", "Y", "Y", "Y", "Y", "Y", "Y", "Y", "C", "C", "C", "C", "C", "C", "C", "C", "C", "C", "C", "C", "C", "C", "C", "C", "C", "C", "Y", "Y", "Y", "Y", "Y", "Y", "Y", "Y", "Y", "C", "C", "C", "C", "C", "C", "C", "C", "C", "C", "C", "C", "C", "C", "C", "C", "C", "C"], "cartesian_positions_angstrom": [[-5.126, 6.403, -17.042], [5.041, 5.659, -17.064], [-0.494, 1.135, -17.027], [0.446, 10.929, -17.047], [-2.344, 8.651, -17.028], [2.306, 3.386, -17.017], [1.347, 7.161, -17.023], [-1.425, 4.904, -17.002], [4.108, 9.428, -17.013], [-1.91, 10.909, -15.836], [2.717, 5.618, -15.798], [5.503, 7.882, -15.803], [-7.421, 6.368, -15.801], [-4.637, 8.592, -15.778], [-0.947, 7.116, -15.763], [-0.039, 3.354, -15.757], [1.811, 9.388, -15.777], [-3.754, 4.877, -15.769], [-1.169, 10.114, -15.127], [6.233, 7.082, -15.081], [3.453, 4.822, -15.071], [0.726, 2.566, -15.058], [2.534, 8.579, -15.048], [-3.911, 7.799, -15.036], [-6.687, 5.596, -15.05], [-3.028, 4.091, -15.032], [-0.235, 6.327, -15.008], [3.924, 7.03, -13.923], [0.179, 8.652, -13.893], [-0.692, 12.333, -13.891], [-3.5, 10.084, -13.875], [-1.65, 2.532, -13.851], [1.144, 4.769, -13.833], [-6.234, 7.841, -13.845], [-2.531, 6.292, -13.776], [2.986, 10.823, -13.801], [-0.068, 0.824, -12.394], [4.43, 9.026, -12.225], [-1.944, 8.439, -12.24], [2.745, 3.089, -12.18], [5.579, 5.254, -12.164], [-0.941, 4.546, -12.071], [0.802, 10.664, -12.176], [-4.486, 5.81, -11.917], [1.702, 6.886, -11.406], [-1.485, 10.479, -10.514], [-2.878, 3.944, -10.422], [4.323, 6.729, -10.339], [-3.347, 7.543, -10.234], [0.311, 0.861, -9.949], [1.175, 9.198, -9.79], [2.604, 2.467, -9.711], [6.237, 8.226, -9.524], [-1.987, 11.059, -7.992], [2.205, 6.844, -8.314], [2.147, 11.047, -8.04], [-6.196, 6.859, -7.958], [2.089, 4.238, -7.929], [-2.118, 7.024, -7.78], [-2.124, 4.44, -7.836], [6.223, 6.809, -7.411], [-0.017, 3.464, -6.669], [0.075, 0.895, -6.522], [-4.185, 3.437, -6.639], [4.014, 7.655, -6.556], [4.197, 3.502, -6.66], [-4.25, 7.717, -6.53], [0.099, 10.184, -6.646], [0.098, 7.611, -6.688], [4.17, 6.781, -4.214], [4.17, 4.226, -4.214], [0.0, 6.781, -4.214], [0.0, 4.226, -4.214], [0.0, 0.003, -4.214], [0.0, 11.004, -4.214], [-4.17, 6.781, -4.214], [-4.17, 4.226, -4.214], [2.085, 3.392, -3.01], [-6.256, 7.615, -3.01], [-2.085, 3.392, -3.01], [6.256, 7.615, -3.01], [-2.085, 10.169, -3.01], [-2.085, 7.615, -3.01], [2.085, 10.169, -3.01], [2.085, 7.615, -3.01], [6.256, 6.781, -0.602], [-2.085, 11.004, -0.602], [2.085, 6.781, -0.602], [2.085, 4.226, -0.602], [-6.256, 6.781, -0.602], [2.085, 11.004, -0.602], [-2.085, 6.781, -0.602], [-2.085, 4.226, -0.602], [4.17, 3.392, 0.602], [-4.17, 7.615, 0.602], [0.0, 3.392, 0.602], [0.0, 0.837, 0.602], [0.0, 10.169, 0.602], [0.0, 7.615, 0.602], [-4.17, 3.392, 0.602], [4.17, 7.615, 0.602], [0.0, 0.003, 3.01], [0.0, 11.004, 3.01], [4.17, 6.781, 3.01], [4.17, 4.226, 3.01], [-4.17, 6.781, 3.01], [-4.17, 4.226, 3.01], [0.0, 6.781, 3.01], [0.0, 4.226, 3.01], [-2.085, 10.169, 4.214], [-2.085, 7.615, 4.214], [2.085, 3.392, 4.214], [-6.256, 7.615, 4.214], [2.085, 10.169, 4.214], [2.085, 7.615, 4.214], [-2.085, 3.392, 4.214], [6.256, 7.615, 4.214], [-6.201, 6.679, 6.651], [2.065, 10.892, 6.664], [6.184, 6.766, 6.687], [-2.143, 10.977, 6.576], [-2.193, 6.856, 6.427], [-2.256, 4.228, 6.73], [1.994, 6.673, 6.636], [2.165, 4.108, 6.623], [-0.021, 3.442, 7.768], [-0.117, 10.025, 7.778], [4.06, 7.497, 7.924], [0.087, 0.822, 7.936], [-0.204, 7.285, 7.929], [-4.077, 7.477, 8.058], [4.228, 3.404, 8.122], [-4.334, 3.342, 8.312], [-2.198, 5.812, 9.189], [0.383, 4.334, 10.272], [4.133, 5.691, 9.809], [-0.07, 10.094, 10.438], [0.809, 0.698, 10.338], [-4.423, 3.816, 11.096], [-2.888, 10.08, 10.914], [-1.575, 6.171, 11.762], [-5.285, 7.794, 11.8], [-0.56, 2.402, 11.942], [4.991, 6.971, 11.896], [2.226, 4.745, 11.923], [0.31, 12.263, 11.937], [1.37, 8.566, 11.919], [-3.715, 6.024, 13.503], [2.817, 6.78, 13.527], [0.066, 4.455, 13.619], [6.494, 5.276, 13.594], [-0.84, 8.189, 13.52], [-2.683, 2.144, 13.591], [3.636, 2.959, 13.599], [0.976, 0.719, 13.656], [1.864, 10.526, 13.647], [-2.324, 4.47, 14.712], [-3.216, 8.232, 14.683], [-0.49, 10.457, 14.73], [0.489, 6.723, 14.752], [4.164, 5.208, 14.774], [-1.377, 0.66, 14.815], [1.402, 2.957, 14.827], [3.285, 9.0, 14.791], [-5.967, 5.966, 14.804], [-2.486, 7.431, 15.422], [-1.608, 3.695, 15.476], [0.267, 9.691, 15.473], [1.211, 5.932, 15.5], [4.892, 4.424, 15.509], [4.009, 8.192, 15.505], [-5.236, 5.173, 15.53], [-0.631, -0.144, 15.531], [2.154, 2.156, 15.54], [-2.027, 9.64, 16.706], [-4.776, 7.403, 16.721], [1.664, 8.155, 16.718], [-1.12, 5.914, 16.707], [-0.202, 2.127, 16.731], [5.379, 6.643, 16.765], [-3.875, 3.628, 16.767], [0.753, 11.907, 16.756], [2.572, 4.39, 16.763], [2.144, 10.352, 18.058], [6.762, 5.081, 18.055], [-2.495, 2.08, 18.073], [-3.402, 5.854, 18.056], [1.206, 0.589, 18.056], [0.258, 4.345, 18.054], [-0.645, 8.102, 18.044], [3.996, 2.842, 18.06], [3.052, 6.616, 18.061], [2.889, 9.569, 18.761], [-0.829, 11.072, 18.746], [-1.755, 1.283, 18.765], [-2.681, 5.052, 18.76], [-6.385, 6.568, 18.733], [1.005, 3.562, 18.755], [0.094, 7.315, 18.747], [-3.599, 8.823, 18.744], [3.789, 5.822, 18.758], [-0.365, -0.269, 20.041], [4.266, 8.026, 20.048], [-4.999, 5.014, 20.03], [2.414, 2.001, 20.027], [-1.293, 3.503, 20.042], [-2.211, 7.264, 20.035], [5.193, 4.263, 20.027], [1.485, 5.763, 20.047], [0.57, 9.534, 20.025], [1.035, 11.748, 21.306], [5.663, 6.47, 21.313], [-3.608, 3.469, 21.332], [-4.525, 7.218, 21.305], [0.1, 1.951, 21.319], [-0.822, 5.712, 21.332], [-1.75, 9.489, 21.306], [2.885, 4.204, 21.314], [1.939, 7.99, 21.312], [1.773, 10.953, 22.005], [6.409, 5.682, 22.01], [-2.868, 2.678, 22.027], [-3.786, 6.432, 22.013], [0.852, 1.166, 22.01], [-0.087, 4.912, 22.028], [-1.014, 8.699, 22.009], [3.63, 3.404, 22.0], [2.683, 7.201, 22.008]]}}], "notes_on_the_results": {"notes": ["at electron barriers under 0.18 eV the Fermi level is inside r²SCAN's own conduction band, whose electrons may hold the barrier up", "in its cell the two crystals have mixed, so the interface isn't abrupt: the barrier there is that of the mixed layer found, and not of the contact's own crystal and face, and the interface energy includes the heat of that reaction, as far as this thin cell and short search let it go", "the search could add or remove atoms at the chemical potentials given, as if from a reservoir, and the interface energy includes what that gained; had the two crystals been their only source, with pure elements left over, the same cells would give −0.52 J/m², or less if those elements reacted in turn", "the calculated gap is 0.2 to 0.4 eV narrower than the measured one"]}, "run_times": ["structure search with the learned potential PET-MAD, 7 runs (165 to 237 atoms): 1,130 to 1,822 s each on 16 vCPUs (AMD EPYC).", "r²SCAN relaxation in our DFT code (228 atoms): 1,076 s on 16 vCPUs (AMD EPYC).", "r²SCAN single point in our DFT code (228 atoms): 982 s on 60 vCPUs (AMD EPYC)."]}